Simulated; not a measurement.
{"formula": "EuZnSn", "space_group": "Pnma", "property": "relaxed structure and formation energy", "method": {"name": "r²SCAN", "program": "dft", "known_error": "On alloys and other crystals with few anions or none in our tests, it missed measured formation enthalpies by 0.05 eV per atom and volumes by 1.5% on average. Its competing phases and elements may have used one too. Put on one zero, their energies agreed within 0.13 meV per atom in nine of ten, but about one magnetic run in fifty ended in another state."}, "notes": ["A learned potential took the relaxation's first steps, and DFT finished it. No distortion of lower symmetry was looked for, except any that an order of spins or orbitals brings, so the crystal may be unstable against one.", "The values with spin–orbit coupling rest on a further run, with no atom moved and the spins started along c. All the others leave it out.", "The hull is built from a list of measured and predicted phases of these elements, in the same method. Most of those were relaxed by a learned potential and then loosely by DFT, which in a few left the potential's cell as it was.", "The states at the Fermi level are averaged over about 0.1 eV.", "A real form can lie above another if it is made at high pressure or temperature. DFT can also misrank two forms, as r²SCAN puts rutile above anatase, and hcp Co above bcc.", "So a metal's formation energy can be about 0.1 eV too high for each Sn atom, as our fit to measured intermetallics also finds, with a wide scatter. That changes its energy above the hull only where elemental Sn is a competing phase.", "r²SCAN can choose the wrong magnetic order in a metal."], "values": {"formation_energy_eV_per_atom": -0.618, "energy_above_hull_meV_per_atom": 8, "cohesive_energy_eV_per_atom": 2.92, "band_gap_eV": 0.0, "states_at_fermi_level_per_eV_per_atom": 0.3, "unenhanced_sommerfeld_coefficient_mJ_per_K2_per_mol_of_atoms": 0.71, "density_g_per_cm3": 7.49, "volume_Å3_per_atom": 24.83, "magnetic_order": "ferromagnetic", "kind_of_order_is_decided_in_this_method": true, "net_moment_μB_per_formula_unit": 7.05, "formation_energy_with_spin_orbit_eV_per_atom": -0.623, "band_gap_with_spin_orbit_eV": 0.0, "states_at_fermi_level_with_spin_orbit_per_eV_per_atom": 0.48, "dimensions_of_bonding": 3, "is_polar": false, "nearest_neighbours_Å": {"Zn–Sn": 2.76, "Eu–Zn": 3.19}, "neighbours": {"Eu": "6 Zn at 3.19 to 3.62 Å, 6 Sn at 3.30 to 3.45 Å and 2 Eu at 3.94 Å", "Zn": "4 Sn (2 at 2.76, 1 at 2.77 and 1 at 3.05 Å) and 6 Eu at 3.19 to 3.62 Å", "Sn": "4 Zn (2 at 2.76, 1 at 2.77 and 1 at 3.05 Å) and 6 Eu at 3.30 to 3.45 Å"}, "shortest_distances_of_other_pairs_Å": {"Zn–Zn": 3.91}, "lowest_mixture_of_other_formulas": [{"formula": "EuSn", "space_group": "Cmcm", "share_of_atoms": 0.507, "formation_energy_eV_per_atom": -0.806, "structure_is_from": "the Materials Project"}, {"formula": "Eu4Zn51", "space_group": "R-3", "share_of_atoms": 0.274, "formation_energy_eV_per_atom": -0.227, "structure_is_from": "the Materials Project"}, {"formula": "Eu3Zn4Sn4", "space_group": "Immm", "share_of_atoms": 0.219, "formation_energy_eV_per_atom": -0.522, "structure_is_by_analogy": true}], "energy_above_that_mixture_meV_per_atom": -33}, "structure": {"cell": {"a": 7.793, "b": 4.737, "c": 8.072}, "sites": [["Eu", "4c", 0.0031, 0.25, 0.2136], ["Zn", "4c", 0.3203, 0.25, 0.9168], ["Sn", "4c", 0.2113, 0.25, 0.5904]], "relaxed_in": "r²SCAN", "before_relaxation": {"source": "a calculated one from the Materials Project", "space_group": "Pnma", "cell": {"a": 7.833, "b": 4.749, "c": 8.052}, "sites": [["Eu", "4c", 0.0039, 0.25, 0.2124], ["Zn", "4c", 0.3205, 0.25, 0.9172], ["Sn", "4c", 0.2092, 0.25, 0.5911]]}}, "measured": ["The measured magnetic order is antiferromagnetic, by magnetic susceptibility, at low temperature (Ernet et al., Journal of Materials Chemistry, 1997).", "The measured Néel temperature is 20.5 K, though Mössbauer spectra show some order from 26.5 K, by magnetic susceptibility (Ernet et al., Journal of Materials Chemistry, 1997).", "The measured hyperfine field of its Eu atoms is 23.4 T, at 4.2 K, by Mössbauer spectroscopy (Ernet et al., Journal of Materials Chemistry, 1997).", "The measured hyperfine field of its Sn atoms is 12.8 T, at 4.2 K, by Mössbauer spectroscopy (Ernet et al., Journal of Materials Chemistry, 1997).", "The measured isomer shift of its Eu atoms is −10.9 mm/s, against EuF₃, by Mössbauer spectroscopy (Ernet et al., Journal of Materials Chemistry, 1997).", "A real order can be non-collinear, or repeat over a longer distance than any of the few arrangements that are calculated."], "notes_on_the_results": {"notes": ["The formation energy is relative to distorted bcc Eu (antiferromagnetic in r²SCAN), hcp Zn and grey Sn.", "The crystal lies 8 meV per atom above another structure of this formula, one built by analogy with a form of CaZnSn, in space group P6_3mc. That structure has a formation energy of −0.626 eV per atom and 24.9 Å³ per atom, and is listed with 6 atoms in its primitive cell. On its own mesh of k-points, that structure's gap is zero in r²SCAN.", "The relaxed crystal is itself among the listed phases, one from the Materials Project, and the Materials Project or the COD lists a sample in its space group.", "Its electrons could fill whole bands, but these overlap the next by at least 0.84 eV."]}, "run_times": {"relaxation_and_ground_state": ["r²SCAN single point (12 atoms, 45 k-points, spin-polarised): 18 s on 4 vCPUs (AMD EPYC).", "r²SCAN single point, 15 runs (spin-polarised): from 11 s (12 atoms, 160 k-points, light settings) to 1.7 min (24 atoms, 192 k-points) on 16 vCPUs (AMD EPYC), summing to 8.0 min.", "r²SCAN relaxation, 3 runs (spin-polarised): from 27 s (12 atoms, 128 k-points, 5 steps) to 2.1 min (24 atoms, 192 k-points, 4 steps) on 16 vCPUs (AMD EPYC), summing to 4.3 min.", "r²SCAN single point with band energies (12 atoms, 384 k-points, bands at 160 k-points, spin-polarised): 54 s on 16 vCPUs (AMD EPYC).", "r²SCAN single point with density of states (12 atoms, 72 k-points, 576-point k-mesh for the density of states, spin-polarised): 23 s on 16 vCPUs (AMD EPYC).", "r²SCAN+SOC single point with density of states (12 atoms, 72 k-points, 576-point k-mesh for the density of states): 5.6 min on 16 vCPUs (AMD EPYC).", "Together these used 5.1 vCPU-hours."]}}